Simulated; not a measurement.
{"formula": "Ca2ScPd3", "space_group": "P4/mmm", "property": "plasma frequency and Fermi velocity", "method": {"name": "r²SCAN", "program": "The DFT code and BoltzTraP2 26.3.1", "known_error": "In our tests on 28 metals, its plasma frequencies missed the measured ones by 13% in the median and were mostly too high, most of all in the magnets Fe and FeSn, at 1.7 and 2.6 times the measured."}, "notes": ["BoltzTraP2 interpolated the bands from 385 irreducible k-points. The sums over the Fermi surface are at 300 K, without spin–orbit coupling. The plasma frequency is Drude's, unscreened. All electrons are taken to have one mean free path λ, which isn't calculated. Correlations that make electrons heavier are left out."], "values": {"plasma_frequency_eV": 5.01, "rms_fermi_velocity_1e5_m_per_s": 6.15, "resistivity_times_mean_free_path_1e-16_ohm_m2": 13.5, "lowest_plasma_frequency_eV": 4.96, "highest_plasma_frequency_eV": 5.03, "resistivity_times_mean_free_path_along_best_axis_1e-16_ohm_m2": 13.2, "resistivity_times_mean_free_path_along_worst_axis_1e-16_ohm_m2": 14.1}, "structure": {"cell": {"a": 3.39, "c": 10.596}, "sites": [["Ca", "2g", 0, 0, 0.3291], ["Sc", "1a", 0, 0, 0], ["Pd", "1d", 0.5, 0.5, 0.5], ["Pd", "2h", 0.5, 0.5, 0.1396]], "relaxed_in": "r²SCAN", "starting_structure": "a calculated one from the Alexandria database"}, "ground_state": {"method": "r²SCAN", "program": "dft", "energy_above_hull_meV_per_atom": 9, "magnetic_order": "none"}, "notes_on_the_results": {"notes": ["The plasma frequency is 5.03 eV in the ab plane and 4.96 along c, with a root mean square of 5.01. On their own k-mesh, these sums have 0.52 states per eV and atom at the Fermi level.", "The resistivity times λ is 13.2 × 10⁻¹⁶ Ω m² in the ab plane and 14.1 along c, with a harmonic mean of 13.5."]}, "run_times": {"this_property": ["r²SCAN single point with band energies, 2 runs (6 atoms, 384 k-points): 14 s (bands at 180 k-points) and 16 s (bands at 72 k-points) on 4 vCPUs (AMD EPYC).", "r²SCAN single point with band energies, 3 runs (6 atoms, 384 k-points): from 8 s (bands at 385 k-points) to 17 s (bands at 320 k-points) on 16 vCPUs (AMD EPYC), summing to 37 s.", "BoltzTraP2, band interpolation and Boltzmann transport, 3 runs (6 atoms, 6 bands): from 8 s (72 irreducible k-points) to 10 s (180 irreducible k-points) on 4 vCPUs (AMD EPYC), summing to 26 s.", "Together these used 14 vCPU-minutes."]}}